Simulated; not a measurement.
{"formula": "Rb12O5F2", "space_group": "C2/m", "property": "electric field gradients and quadrupole couplings", "method": {"name": "r²SCAN+rVV10", "program": "dft", "known_error": "In our tests on 74 crystals, 83 quadrupole couplings of various elements lay typically 10% from the measured ones, and within 25% four times in five, though small ones can be far off."}, "notes": ["The gradients are for atoms at rest. Vzz is the tensor's principal value of largest size. A coupling is the size of eQVzz/h, for the isotope's tabulated quadrupole moment Q (Stone, IAEA, INDC(NDS)-0833, 2021). A site's number counts its element's sites in the structure's order.", "The remaining notes are on the crystal's structure and ground state.", "The gap in r²SCAN+rVV10 is typically 20 to 30% too narrow, by our tests."], "structure": {"cell": {"a": 15.714, "b": 7.074, "c": 9.089, "beta": 106.2}, "sites": [["Rb", "4i", 0.0508, 0, 0.2984], ["Rb", "4i", 0.5002, 0, 0.7182], ["Rb", "8j", 0.1555, 0.253, 0.059], ["Rb", "8j", 0.181, 0.2625, 0.6095], ["O", "2a", 0, 0, 0], ["O", "4i", 0.3019, 0, 0.1497], ["O", "4i", 0.3207, 0, 0.6566], ["F", "4h", 0, 0.2318, 0.5]], "relaxed_in": "r²SCAN+rVV10", "starting_structure": "a calculated one from the Alexandria database"}, "values": {"sites": {"Rb1": {"Vzz_1e21_V_per_m2": -14.2, "asymmetry": 0.29, "Vzz_axis": "along c", "isotope": "87Rb", "quadrupole_coupling_size_MHz": 45.7, "highest_NQR_line_MHz": 23.2}, "Rb2": {"Vzz_1e21_V_per_m2": -13.2, "asymmetry": 0.13, "Vzz_axis": "towards a neighbouring O", "isotope": "87Rb", "quadrupole_coupling_size_MHz": 42.6, "highest_NQR_line_MHz": 21.4}, "Rb3": {"Vzz_1e21_V_per_m2": -4.61, "asymmetry": 0.0, "Vzz_axis": "at 32° to its shortest bond (to O)", "isotope": "87Rb", "quadrupole_coupling_size_MHz": 14.9, "highest_NQR_line_MHz": 7.43}, "Rb4": {"Vzz_1e21_V_per_m2": 7.05, "asymmetry": 0.61, "Vzz_axis": "at 71° to its shortest bond (to O)", "isotope": "87Rb", "quadrupole_coupling_size_MHz": 22.7, "highest_NQR_line_MHz": 12.1}, "O1": {"Vzz_1e21_V_per_m2": -4.29, "asymmetry": 0.6, "isotope": "17O", "quadrupole_coupling_size_MHz": 2.66, "highest_NQR_line_MHz": 0.751}, "O2": {"Vzz_1e21_V_per_m2": 1.44, "asymmetry": 0.39, "isotope": "17O", "quadrupole_coupling_size_MHz": 0.889, "highest_NQR_line_MHz": 0.259}, "O3": {"Vzz_1e21_V_per_m2": -2.02, "asymmetry": 0.35, "isotope": "17O", "quadrupole_coupling_size_MHz": 1.25, "highest_NQR_line_MHz": 0.366}, "F": {"Vzz_1e21_V_per_m2": 0.81, "asymmetry": 0.28}}}, "ground_state": {"method": "r²SCAN+rVV10", "program": "dft", "energy_above_hull_meV_per_atom": 54, "magnetic_order": "none"}, "run_times": {"this_property": ["r²SCAN+rVV10 single point with electric field gradients (19 atoms, 96 k-points): 14 s on 16 vCPUs (Intel Xeon)."]}}